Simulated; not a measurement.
{"material": "amorphous C₈₀B₁₅Si₅ at 2.049 g/cm³", "nominal_atomic_percent": {"B": 15.0, "C": 80.0, "Si": 5.0}, "how_its_cells_were_made": "Learned potentials (NEPs) cooled 6 melts of about 102 atoms (starting temperature 4100 to 4400 K) at 36 to 150 K/ps, at the stated density. Of several coolings of each, the amorphous one of lowest energy was annealed by the learned potential PET-MAD. The amorphous ones were 4 from NEP89. VASP, in r²SCAN+rVV10 without spin, then relaxed each glass's atoms at 0 K. Springs hindered gas molecules from forming while it was hot. The density is an input. So fast a quench leaves far more dangling bonds than a real film has, and the composition may really crystallise or unmix.", "cell": "Number 3 of 4. One cell's values scatter about the glass's.", "atoms_in_the_cell": {"B": 16, "C": 82, "Si": 5}, "structure": {"method": "A learned potential's quench, last relaxed in r²SCAN+rVV10 by our DFT code.", "cubic_cell_side_angstrom": 10.171, "positions_angstrom": {"B": [[4.18, 1.48, 5.43], [4.5, 5.13, 6.6], [2.45, 7.57, 9.79], [0.34, 0.47, 2.79], [2.08, 9.94, 0.65], [8.52, 8.82, 1.65], [5.56, 2.33, 1.26], [6.36, 8.61, 1.64], [9.63, 7.94, 8.14], [9.19, 3.19, 4.23], [1.25, 8.67, 5.39], [2.39, 1.58, 8.98], [0.5, 3.21, 1.8], [1.57, 5.85, 3.74], [7.55, 0.32, 10.14], [5.35, 2.44, 2.89]], "C": [[6.55, 3.98, 9.71], [7.05, 1.61, 9.42], [2.88, 0.28, 9.6], [7.84, 6.1, 8.25], [10.01, 0.71, 5.49], [3.56, 8.16, 8.82], [2.96, 3.33, 7.26], [1.02, 5.17, 9.86], [2.31, 4.2, 8.2], [0.58, 1.2, 4.31], [4.46, 3.37, 3.75], [8.97, 10.15, 7.99], [3.76, 3.86, 6.15], [5.05, 9.22, 6.61], [2.19, 4.39, 3.37], [3.59, 4.52, 3.35], [6.41, 2.62, 0.03], [7.18, 9.84, 1.39], [8.92, 6.73, 7.53], [7.48, 1.91, 8.07], [4.18, 10.03, 7.42], [5.87, 1.02, 3.46], [2.47, 1.71, 2.54], [9.13, 7.36, 3.87], [0.93, 2.14, 0.82], [9.31, 7.73, 0.63], [6.11, 7.02, 6.16], [1.47, 3.88, 9.28], [6.81, 8.94, 4.94], [0.37, 2.56, 3.82], [7.1, 7.63, 5.4], [9.23, 8.49, 9.54], [4.23, 7.34, 7.86], [8.46, 1.11, 7.38], [1.57, 3.08, 2.98], [8.49, 2.65, 5.48], [8.42, 4.46, 2.14], [7.47, 9.35, 3.77], [3.79, 1.1, 6.88], [3.02, 8.2, 3.61], [0.2, 9.61, 6.05], [9.05, 6.37, 0.3], [8.62, 8.6, 3.27], [9.81, 9.25, 7.28], [5.35, 7.62, 2.02], [1.86, 6.22, 9.3], [8.61, 9.73, 9.31], [1.42, 2.51, 9.75], [6.58, 4.1, 8.3], [8.4, 7.01, 5.09], [3.63, 9.56, 8.68], [8.29, 4.14, 3.5], [5.32, 0.68, 4.73], [2.98, 1.97, 7.62], [9.66, 9.45, 2.53], [9.21, 6.57, 6.11], [4.14, 3.0, 5.08], [7.02, 5.14, 0.25], [5.72, 9.69, 5.43], [6.47, 5.5, 2.83], [2.63, 5.58, 8.28], [7.11, 4.76, 4.01], [7.02, 3.06, 7.42], [10.0, 5.25, 0.49], [3.99, 5.93, 3.25], [7.25, 5.16, 1.71], [2.13, 8.38, 0.94], [7.43, 3.42, 6.06], [8.98, 1.49, 6.11], [6.09, 5.52, 6.35], [3.79, 6.03, 7.63], [1.37, 0.91, 1.63], [2.34, 9.1, 4.4], [7.87, 5.97, 9.69], [6.85, 0.1, 2.88], [0.22, 6.89, 3.4], [9.62, 4.28, 1.42], [5.18, 7.85, 6.9], [2.9, 6.76, 3.57], [6.78, 5.34, 7.68], [5.28, 6.38, 2.74], [6.87, 4.59, 5.4]], "Si": [[0.57, 8.03, 1.89], [2.48, 0.78, 4.23], [3.76, 8.74, 2.0], [0.83, 6.7, 5.41], [3.88, 1.05, 1.39]]}}, "density": {"method": "It's an input.", "g_per_cm3": 2.05}, "pressure": {"method": "The static pressure at that density, in r²SCAN+rVV10 by our DFT code.", "known_error": "It was within 1.5 GPa of VASP's in 19 films. It depends on the quench, and isn't a prediction of a deposited film's stress.", "gpa": -3.8}, "thermal_conductivity": {"method": "Calculated by the harmonic theory of Allen and Feldman, in r²SCAN+rVV10 without spin, by our plane-wave PAW DFT code. That relaxed the cell's atoms again at its volume, to 0.003 eV/Å, and found its force constants by perturbation theory, at 500 eV and the k-point (¼, ¼, ¼). They were interpolated to 4×4×4 wavevectors. The long-ranged forces of the Born charges are left out in this cell, where the filled and empty levels at that k-point, which may be a defect's, lie within 0.5 eV, and the levels there are smeared by 0.05 eV. A mode's diffusivity sums its couplings to the others by the heat flux, and we gave that sum's delta function a Gaussian's standard deviation of 2.4 meV, which is four spacings of the lower half of the modes. The modes have Bose–Einstein statistics, and the structure is frozen at every temperature. Anharmonicity, the long free paths of sound waves, any electrons' heat and a film's interfaces are left out.", "known_error": "It failed its check, and can read far too low. For 17 films of silicon nitride, silicon and carbon at room temperature, it gave a median 0.7 of the measured value, and 0.4 to 1.0 for eight in ten. It told them apart no better than one constant does. Hydrogenated silicon came out at a third of the measured value, and a bulk diamond-like carbon at under a tenth. Three carbon films read 0.8 to 1.5 at room temperature, and 0.4 to 0.9 at 100 K.", "cautions": ["Some of these results are doubtful; see the notes after them."], "at_300_k_w_per_m_k": 1.75, "along_x_y_and_z_at_300_k_w_per_m_k": [1.29, 2.03, 1.93], "by_temperature_w_per_m_k": {"100 K": 0.452, "150 K": 0.81, "200 K": 1.16, "250 K": 1.48, "300 K": 1.75, "400 K": 2.16, "500 K": 2.43, "600 K": 2.62}, "notes_on_the_results": {"cautions": ["In this cell, halving or doubling the Gaussian changes the value at 100 K by 10%."]}}, "notes_on_the_results": {"remarks": ["2 of the 6 melts ended with crystallites or stacked layers, and are left out."]}, "run_times": ["r²SCAN+rVV10 relaxation, perturbation theory and Allen–Feldman sums in our DFT code (103 atoms): 419 s on 16 vCPUs (AMD EPYC)."]}